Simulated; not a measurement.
{"formula": "CsLa2CuSe3S", "space_group": "Cmcm", "property": "refractive index and optical absorption", "method": {"name": "r²SCAN+rVV10 by independent particles, moved to HSE06's gap, without excitons, local fields, phonons or spin–orbit coupling", "program": "dft", "known_error": "In our tests on 54 crystals with direct gaps over 1.2 eV, it missed the refractive index measured below the gap by 3% on average, while Abbe numbers were about a quarter too high, and absorption near the edge was often only half the measured."}, "notes": ["r²SCAN+rVV10 misplaces the f levels of La, so the transitions from or to them are unreliable.", "The onsets share the error of HSE06's gap. In our tests on 80 compounds of Cu or Ag, HSE06 missed the measured gap by 0.35 eV on average, and was usually too narrow.", "Coordinates of k are in the reciprocal axes of the conventional cell.", "The remaining notes are on the crystal's structure and ground state.", "r²SCAN+rVV10 puts Cu's and Ag's filled d levels too high, so such a compound's gap is typically 0.6 to 1.1 eV too narrow, and can close."], "caution": "Some of these results are doubtful; see the notes after them.", "values": {"refractive_index_at_long_wavelengths": 2.44, "electronic_permittivity": 5.94, "refractive_index_at_589_nm": 2.63, "refractive_index_at_589_nm_by_polarisation": {"along a": 2.66, "along b": 2.54, "along c": 2.7}, "birefringence_at_long_wavelengths": 0.099, "birefringence_at_589_nm": 0.156, "abbe_number": null, "onset_of_direct_absorption_at_1_per_μm_eV": 2.89, "onset_above_band_gap_eV": 1.03, "onset_of_direct_absorption_at_10_per_μm_eV": 3.25, "direct_absorption_at_589_nm_per_μm": 0.33, "efficiency_of_an_ideal_solar_cell_0.5_μm_thick_by_direct_absorption_percent": 9.4}, "structure": {"cell": {"a": 4.263, "b": 14.957, "c": 14.619}, "sites": [["Cs", "4c", 0, 0.0956, 0.25], ["La", "8f", 0, 0.3647, 0.064], ["Cu", "4c", 0, 0.8346, 0.25], ["Se", "4a", 0, 0, 0], ["Se", "8f", 0, 0.2631, 0.6143], ["S", "4c", 0, 0.4121, 0.25]], "relaxed_in": "r²SCAN+rVV10", "starting_structure": "a calculated one from the Open Quantum Materials Database"}, "ground_state": {"method": "r²SCAN+rVV10", "program": "dft", "energy_above_hull_meV_per_atom": 11, "magnetic_order": "none"}, "notes_on_the_results": {"notes": ["Every transition is moved up by 0.62 eV, which makes the least direct gap 1.86 eV, as in HSE06. That is also its band gap.", "The transition across r²SCAN+rVV10's least direct gap, at the zone-boundary point k = (0, 1, 0), is forbidden or nearly so: its Kane energy 2|p|²/m is under 0.01 eV. The first transition at that point whose mean Kane energy is 1 eV or more lies 1.43 eV higher.", "Direct absorption that is under 1 per μm, but can still matter in a thick piece, begins at the least direct gap of 1.86 eV.", "Some polarisation reaches 1 per μm at 2.84 eV, and at 2.99 eV all of them do, a spread of 0.15 eV. By axis, it is first reached at 2.96 eV along a, 2.84 eV along b and 2.99 eV along c.", "Up to 9 eV, the mean ε₂, smoothed by 0.1 eV, has peaks of 6.5 at 3.7 eV and 7.0 at 6.3 eV.", "Light of 589 nm lies above the direct gap, so the index there is the real part of a complex one, which we haven't tested and which can change fast with the wavelength. The mean index rises by 0.1656 from 656 to 486 nm, for an Abbe number of 9.9, which doesn't count, since the crystal absorbs at or near those wavelengths.", "Sunlight (AM1.5G) offers 18.0 mA/cm² above the band gap of 1.86 eV, of which a film 500 nm thick on a mirror, with no reflection at its front, absorbs 6.6. With only the radiative loss of a perfect absorber with that gap, a film's efficiency would be 9.4%."]}, "run_times": {"this_property": ["HSE06 single point with band energies (16 atoms, 40 k-points, bands at 2 k-points): 30 s on 32 vCPUs (Intel Xeon).", "r²SCAN+rVV10 single point with independent-particle optics (16 atoms, 48 k-points, 24-point k-mesh for the optics, 235 bands, k·p interpolation between the k-points): 3.0 min on 4 vCPUs (Intel Xeon).", "r²SCAN+rVV10 single point with independent-particle optics (16 atoms, 48 k-points, 1 k-point for the optics, 74 empty bands): 99 s on 4 vCPUs (Intel Xeon).", "Together these used 35 vCPU-minutes."]}}